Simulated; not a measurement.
{"formula": "CdBe2F6", "space_group": "C2/c", "property": "spin–orbit splittings at the band edges", "method": {"name": "r²SCAN with spin–orbit coupling", "program": "dft", "known_error": "In our tests on 11 semiconductors with no atom heavier than tellurium, r²SCAN's split-off energies were typically 5% under the measured ones (in Carrier and Wei, arXiv:cond-mat/0403409), while its gaps are usually too narrow, and its spin splittings have had only one test against measurement (Sakano et al., arXiv:1205.3005)."}, "notes": ["The bands, and so the gap, were made self-consistent with spin–orbit coupling, with no atom moved.", "The crystal has an inversion, which with time reversal keeps every level twofold, so no band's spins are split.", "Coordinates of k are in the reciprocal axes of the conventional cell.", "The remaining notes are on the crystal's structure and ground state.", "The gap of a halide in r²SCAN is typically 25 to 35% too narrow, by our tests."], "values": {"r²SCAN_gap_without_the_coupling_eV": 5.87, "r²SCAN_gap_with_the_coupling_eV": 5.86, "valence_top_at": "near k = (0.96, 0, −0.06)", "conduction_bottom_at": "Γ", "valence_spin_splitting_meV": 0, "valence_spin_splitting_coefficient_α_eV_Å": 0, "conduction_spin_splitting_meV": 0, "conduction_spin_splitting_coefficient_α_eV_Å": 0}, "structure": {"cell": {"a": 10.003, "b": 9.257, "c": 5.149, "beta": 108.32}, "sites": [["Cd", "4e", 0, 0.1319, 0.25], ["Be", "8f", 0.2059, 0.4234, 0.2201], ["F", "8f", 0.1285, 0.0641, 0.6747], ["F", "8f", 0.1515, 0.4914, 0.4469], ["F", "8f", 0.1609, 0.2659, 0.1834]], "relaxed_in": "r²SCAN", "starting_structure": "a calculated one from the Alexandria database"}, "ground_state": {"method": "r²SCAN", "program": "dft", "energy_above_hull_meV_per_atom": 33, "magnetic_order": "none"}, "notes_on_the_results": {"notes": ["Without the coupling, neither edge is a threefold level that lies clear of the other bands, so no split-off energy is given."]}, "run_times": {"this_property": ["r²SCAN+SOC single point with band energies (18 atoms, 40 k-points, with a search for the band edges over many further k-points): 18 s on 16 vCPUs (Intel Xeon)."]}}